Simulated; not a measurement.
{"formula": "InF2", "space_group": "C2/c", "property": "Seebeck coefficient against doping and temperature", "of": {"carriers": "holes"}, "method": {"name": "Boltzmann equation at a constant relaxation time, on HSE06's bands with spin–orbit coupling, as our own script fitted them to its levels and r²SCAN's", "program": "The DFT code and BoltzTraP2 26.3.1", "known_error": "In our only tests with gaps over 1 eV in r²SCAN, on three oxides and TiCoSb, whose gaps reach 2.2 eV, it fell short of all 14 measured coefficients, typically by a third."}, "notes": ["BoltzTraP2 interpolated the bands from 231 k-points that symmetry leaves distinct, and misses further points near the edges by about 1 meV.", "Each mass is that of one parabolic band with as many holes and the same conductivity or Seebeck coefficient.", "While one sign of carrier conducts, the coefficient depends on how the relaxation time changes with energy, and not on its length. The second set of values has scattering in proportion to the density of states, which in doped crystals missed measurements by more, nearly always falling short, and sometimes had the wrong sign.", "The highest power factor is sought among the dopings of 10¹⁷ to 10²¹ per cm³ that give the coefficient the carriers' own sign, and leave the Fermi level within 0.5 eV of the gap.", "Doping only moves the Fermi level in the static crystal's bands, which is crude at 10²¹ per cm³. Phonon drag and polarons are left out, and whether the crystal can be so doped or so heated isn't calculated.", "The remaining notes are on the crystal's structure and ground state.", "The gap of a halide in r²SCAN is typically 25 to 35% too narrow, by our tests."], "caution": "Some of these results are doubtful; see the notes after them.", "values": {"net_doping_per_cm3": [1e+18, 1e+19, 1e+20, 1e+21], "seebeck_coefficient_microvolt_per_K": {"300 K": [562, 365, 179, 37], "600 K": [642, 444, 248, 72], "900 K": [682, 484, 287, 100]}, "seebeck_coefficient_with_scattering_by_density_of_states_microvolt_per_K": {"300 K": [504, 309, 139, 30], "600 K": [606, 409, 219, 58], "900 K": [654, 456, 261, 81]}, "seebeck_coefficient_by_axis_microvolt_per_K": {"best conducting": {"300 K": [563, 366, 180, 37], "600 K": [643, 445, 249, 72], "900 K": [683, 485, 287, 101]}, "second": {"300 K": [564, 368, 181, 38], "600 K": [644, 446, 250, 74], "900 K": [684, 486, 289, 101]}, "third": {"300 K": [508, 310, 116, -18], "600 K": [566, 367, 169, -15], "900 K": [598, 400, 200, 4]}}, "conductivity_over_relaxation_time_1e18_per_ohm_m_s": {"300 K": [0.026, 0.26, 2.6, 22], "600 K": [0.024, 0.24, 2.4, 21], "900 K": [0.023, 0.23, 2.2, 20]}, "conductivity_over_relaxation_time_by_axis_1e18_per_ohm_m_s": {"best conducting": {"300 K": [0.053, 0.53, 5.2, 44], "600 K": [0.05, 0.49, 4.9, 43], "900 K": [0.047, 0.46, 4.6, 41]}, "second": {"300 K": [0.023, 0.23, 2.3, 20], "600 K": [0.022, 0.22, 2.2, 19], "900 K": [0.021, 0.21, 2.1, 19]}, "third": {"300 K": [0.0026, 0.025, 0.2, 0.32], "600 K": [0.0014, 0.014, 0.12, 0.31], "900 K": [0.00089, 0.0088, 0.079, 0.28]}}, "fermi_level_below_the_valence_band_top_eV": {"300 K": [-0.1, -0.04, 0.03, 0.21], "600 K": [-0.26, -0.14, -0.01, 0.21], "900 K": [-0.44, -0.26, -0.07, 0.19]}, "conductivity_mass_in_electron_masses": {"300 K": [1.1, 1.1, 1.1, 1.3], "600 K": [1.2, 1.2, 1.2, 1.4], "900 K": [1.2, 1.2, 1.3, 1.4]}, "seebeck_mass_in_electron_masses": {"300 K": [1.7, 1.7, 1.7, 1.2], "600 K": [1.6, 1.6, 1.6, 1.2], "900 K": [1.4, 1.4, 1.4, 1.2]}, "highest_power_factor_over_relaxation_time_1e10_W_per_m_K2_s": {"300 K": 8.5, "600 K": 18, "900 K": 25}, "doping_at_that_power_factor_per_cm3": {"300 K": 2e+20, "600 K": 3e+20, "900 K": 4e+20}, "seebeck_coefficient_at_that_power_factor_microvolt_per_K": {"300 K": 148, "600 K": 167, "900 K": 172}, "gap_of_these_bands_eV": 1.92}, "structure": {"cell": {"a": 13.382, "b": 5.287, "c": 5.829, "beta": 106.36}, "sites": [["In", "4c", 0.25, 0.25, 0], ["In", "4e", 0, 0.2457, 0.25], ["F", "8f", 0.1045, 0.405, 0.9522], ["F", "8f", 0.2037, 0.0633, 0.6682]], "relaxed_in": "r²SCAN", "starting_structure": "a calculated one from the Alexandria database"}, "ground_state": {"method": "r²SCAN", "program": "dft", "energy_above_hull_meV_per_atom": 0, "magnetic_order": "none"}, "notes_on_the_results": {"notes": ["The bands are r²SCAN's, corrected by a fit to HSE06's own levels at 42 k-points. Near the edges the fit misses a point that is left out of it by about 1 meV, on average.", "The bands have a gap of 1.92 eV, against a gap of 1.37 eV in r²SCAN with spin–orbit coupling.", "Within 0.3 eV of their top, the valence bands have maxima at the zone-boundary point k = (1, 0, 0) (one valley). Here k is in the reciprocal axes of the conventional cell. Valleys with a barrier of under 15 meV between them count as one.", "The values without an axis are for grains of all orientations side by side. In so low a symmetry the axes are the conductivity's principal ones, which are found anew at each doping and temperature. It can conduct under 5% as well along the third as it does at best, so the coefficient there is of little use."]}, "run_times": {"this_property": ["r²SCAN+SOC single point with band energies, 6 runs (12 atoms, 48 k-points): from 8 s (bands at 5 k-points) to 26 s (bands at 135 k-points) on 16 vCPUs (AMD EPYC), summing to 81 s.", "Gaussian-process model of a hybrid's correction to the bands, 3 runs: 1 to 2 s each on 4 vCPUs (AMD EPYC), summing to 4 s.", "HSE06+SOC single point with band energies, 2 runs (12 atoms, 30 k-points, light settings): 98 s (bands at 12 k-points) and 1.8 min (bands at 18 k-points) on 16 vCPUs (AMD EPYC).", "BoltzTraP2, band interpolation and Boltzmann transport (12 atoms, 3 bands, 231 irreducible k-points): 5 s on 4 vCPUs (AMD EPYC).", "BoltzTraP2, band interpolation and search for valleys (12 atoms, 3 bands, 231 irreducible k-points): 3 s on 4 vCPUs (AMD EPYC).", "Together these used 77 vCPU-minutes."]}}